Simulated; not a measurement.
{"formula": "Cs2BaI2Cl2", "space_group": "I4/mmm", "property": "effective masses", "method": {"name": "r²SCAN+rVV10 without spin–orbit coupling or phonons, as the bare bands' conductivity masses, averaged over each edge's carriers at 300 K", "program": "The DFT code and BoltzTraP2 26.3.1", "known_error": "We have no test on bands as narrow as its holes', whose masses depend strongly on the functional, and whose real carriers often hop as small polarons, while in our tests the electrons' masses of 12 semiconductors were 8% off HSE06's."}, "notes": ["A carrier's mass is the harmonic mean over directions.", "The distance to the next band is the least at one k-point, among the states within 0.1 eV of the edge.", "Spin–orbit coupling on its heavy atoms can change the masses markedly.", "Spin–orbit coupling splits a degenerate valence top, and can make the holes' density-of-states mass lighter.", "The remaining notes are on the crystal's structure and ground state.", "The gap of a halide in r²SCAN+rVV10 is typically 25 to 35% too narrow, by our tests.", "With spin–orbit coupling a gap in r²SCAN+rVV10 is usually too narrow, so it needn't be nearer the real one than the gap without."], "structure": {"cell": {"a": 5.877, "c": 19.396}, "sites": [["Cs", "4e", 0, 0, 0.3681], ["Ba", "2a", 0, 0, 0], ["I", "4e", 0, 0, 0.1742], ["Cl", "4c", 0, 0.5, 0]], "relaxed_in": "r²SCAN+rVV10", "starting_structure": "a calculated one from the Alexandria database"}, "values": {"electron_mass_mₑ": 0.38, "electron_masses_by_direction_mₑ": {"in the ab plane": 0.37, "along c": 0.4}, "electron_density_of_states_mass_mₑ": 0.38, "effective_density_of_conduction_states_at_300_K_per_cm3": 5.8e+18, "conduction_bottom_at": "Γ", "distance_to_the_next_conduction_band_eV": 0.19, "hole_mass_mₑ": 4.9, "hole_masses_by_direction_mₑ": {"in the ab plane": 4.0, "along c": 8.5}, "hole_density_of_states_mass_mₑ": 8.3, "effective_density_of_valence_states_at_300_K_per_cm3": 6e+20, "valence_top_at": "Γ", "distance_to_the_next_valence_band_eV": 0.0}, "ground_state": {"method": "r²SCAN+rVV10", "program": "dft", "energy_above_hull_meV_per_atom": 97, "magnetic_order": "none"}, "notes_on_the_results": {"notes": ["Two bands meet at the valence top, to within 5 meV."]}, "run_times": {"this_property": ["r²SCAN+rVV10 single point with band energies, 2 runs (7 atoms, 32 k-points): 11 s (bands at 20 k-points) and 11 s (bands at 29 k-points) on 4 vCPUs (Intel Xeon).", "r²SCAN+rVV10 single point with band energies, 4 runs (7 atoms, 32 k-points): from 13 s (bands at 120 k-points) to 46 s (bands at 320 k-points) on 16 vCPUs (Intel Xeon), summing to 97 s.", "BoltzTraP2, band interpolation and Boltzmann transport (7 atoms, 7 bands, 314 irreducible k-points): 8 s on 4 vCPUs (AMD EPYC).", "Together these used 28 vCPU-minutes."]}}